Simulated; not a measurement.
{"material": "amorphous SiO₂/largely crystalline HfO₂ with an oxide layer of Pa, at 3.6×10¹⁴ cations/cm²", "family": "thinner and thicker dipole layers between amorphous silica and largely crystalline hafnia", "design": {"dopant": "Pa", "codopant": null, "share": 50, "cations": 4}, "added_cations_1e14_per_cm2": {"Pa": 3.63}, "method": "Learned potentials made this structure. NEP89 quenched the two films, and PET-MAD relaxed them, and then, with every mass set to 25 u, melted the middle of the stack at 5000 K, held it at 3200 K for 4.5 ps, cooled it to 1400 K in 9 ps and then to 100 K, and relaxed it. r²SCAN at 500 eV (PAW, Γ point, dipole correction) then relaxed it for up to 12 steps, towards 0.12 eV/Å. Atoms tagged 0 stayed where the potentials put them, and those tagged 2 moved as one body. The undoped stacks' and crystalline oxides' values were calculated beforehand in the DFT code, with the same PAW files. A threshold shift is the vacuum step of a blank, which is the same stack with a layer of HfO₂, less this stack's. The blank's layer has as many cations as this one. What HSE06 adds to the blank is taken from a blank with eight. No cell was tested for whether bonds still join the silica to the hafnia.", "check_against_measurements": "At this dose the method failed its check. With La, Al and Y, mean shifts from the blank were 0.165 V off, where predicting no shift gives 0.166, though the three came out in the measured order. From the stack with no layer, which wasn't the check's zero, they were 0.05 V off. The measured values were interpolated or scaled from other doses, and the other elements and quantities are unchecked at this one. No measured shift was compared for Pa.", "limits": "There is no silicon channel, gate metal or fixed charge, and the layer was put at the interface by hand. The potentials have no explicit long-range electrostatics. PET-MAD's energies favour large dipoles more than r²SCAN's do, so it probably exaggerates differences between layers. The slab's free faces can set its gap. The melt's height is fixed by an assumed volume for each oxide, which the added thickness mostly repeats.", "note": "This is one small glass. Its step scatters from glass to glass by 0.6 to 1.2 V, depending on the layer, so only the mean of many is a prediction. A state's shares are as the DFT code divides it among the atoms, and another division would give other shares.", "zero_of_the_shifts": "The blank only adds HfO₂ to HfO₂, which should shift nothing, yet its vacuum step lies 0.21 ± 0.05 V from that of the stack with no layer, for an unknown cause. So the zero of these shifts is unsure by about that much, and those from the blank were mostly more negative than the measured ones.", "threshold_shift_of_all_cells_V": {"mean": -0.233, "standard_error": 0.067, "cells": 126, "mean_from_the_stack_with_no_layer": -0.027}, "left_out_of_the_mean_because": "the gap was under 0.2 eV", "r2SCAN": {"vacuum_step_hafnia_less_silica_eV": -3.293, "slab_gap_eV": 0.053, "highest_filled_state_shares": {"Si": 0.06, "O": 0.94, "Hf": 0.0, "Pa": 0.0}, "lowest_empty_state_shares": {"Si": 0.0, "O": 0.11, "Hf": 0.01, "Pa": 0.88}, "threshold_shift_V": 1.891, "largest_force_left_eV_per_angstrom": 0.198, "dopants": {"Pa": {"effective_coordination_number": 4.51, "oxygen_bond_angstrom": 2.143, "share_of_its_oxygens_on_Si": 0.32, "share_of_its_oxygens_on_Hf": 0.74}}, "Si_O_Si_bridges": 41, "oxygens_on_one_Si": 14, "O_O_bonds": 0}, "structure_from_the_learned_potentials": {"cell_angstrom": [10.5, 10.5, 28.0], "elements": "Si O O Si Si Si Si O O Si Si O Si O O O O O O Si O O Si O O O O Si O Si O Si O O O O O O Si O O O Si O Si O Si Si O Si O Si Si O O Si O O O O O O O Si O Si O O O O O O O O O Hf Hf Hf O O O Hf O Hf O Hf O Hf Hf Hf O O O Hf O O Hf Hf O O Hf Hf O O O Hf O O Hf O O Hf O O O O O Hf Hf O O Hf O O Hf O O Hf Hf O O O O O O O O O O O Hf O O O O Pa O O O O Pa O Pa O O O Pa O", "tags": "00011000001101010111011001100101111101110100111110001101111001001010101012121222221222212211211211212121112211121121212211221222211121121121112211111111111111", "positions_angstrom": [[0.76, 0.581, 5.772], [4.452, 4.374, 7.938], [8.65, 3.185, 6.661], [3.567, 4.325, 11.994], [9.253, 4.449, 10.409], [4.683, 7.5, 6.472], [5.706, 1.906, 5.864], [0.191, 9.733, 6.479], [2.17, 0.05, 5.12], [8.631, 1.666, 6.072], [7.201, 6.43, 10.622], [5.753, 6.487, 11.254], [9.533, 9.768, 7.621], [2.13, 3.89, 12.555], [4.379, 6.017, 5.859], [5.931, 9.692, 14.878], [1.183, 1.844, 6.697], [2.109, 8.986, 9.458], [9.382, 3.044, 11.196], [1.595, 9.19, 15.613], [5.341, 3.475, 5.6], [5.25, 10.176, 9.593], [8.924, 2.707, 12.707], [3.704, 10.429, 7.375], [3.813, 7.754, 7.827], [4.33, 8.598, 11.71], [10.186, 5.56, 11.145], [9.352, 4.511, 7.265], [2.787, 3.875, 5.961], [5.942, 3.271, 13.762], [4.206, 8.718, 5.481], [9.527, 7.637, 14.722], [10.141, 9.896, 9.122], [8.531, 8.807, 14.254], [1.546, 5.158, 15.44], [4.074, 0.592, 11.902], [7.197, 1.58, 5.322], [6.519, 10.126, 11.932], [3.578, 3.434, 8.993], [7.7, 4.897, 10.607], [8.646, 0.603, 7.314], [3.699, 4.15, 10.425], [1.56, 3.396, 6.909], [2.054, 3.38, 8.454], [4.242, 7.006, 11.378], [5.817, 1.889, 14.635], [9.818, 6.999, 11.786], [0.734, 9.39, 10.195], [1.321, 6.728, 8.258], [7.62, 7.162, 7.62], [9.89, 1.242, 5.079], [4.726, 0.668, 8.405], [5.072, 10.005, 11.228], [1.072, 0.056, 11.278], [8.622, 8.436, 7.617], [2.553, 7.504, 8.833], [7.118, 6.959, 9.12], [3.982, 1.879, 9.24], [2.266, 9.414, 14.16], [9.582, 4.357, 8.861], [0.354, 4.46, 6.63], [10.063, 6.874, 13.4], [4.675, 0.869, 5.145], [4.265, 4.461, 6.314], [0.198, 8.162, 11.131], [3.661, 10.243, 5.749], [3.288, 6.802, 10.132], [8.454, 5.859, 7.036], [7.665, 5.566, 18.567], [5.608, 1.663, 7.482], [7.349, 3.065, 12.971], [6.298, 7.531, 6.733], [8.136, 1.182, 15.786], [6.559, 1.584, 22.919], [4.162, 0.185, 16.569], [5.121, 1.583, 21.393], [2.341, 0.254, 12.712], [10.376, 5.078, 21.389], [6.233, 10.332, 21.106], [9.004, 5.077, 22.857], [3.707, 6.838, 20.914], [10.371, 1.582, 21.39], [2.734, 8.412, 16.489], [5.118, 8.584, 21.399], [3.705, 10.336, 20.911], [7.706, 10.331, 22.491], [8.965, 3.322, 20.906], [0.693, 4.577, 17.309], [7.709, 6.83, 22.491], [7.709, 3.327, 22.489], [1.134, 0.121, 16.319], [5.096, 5.053, 19.329], [3.747, 8.588, 22.871], [8.486, 3.744, 18.876], [2.82, 1.708, 18.164], [8.959, 6.832, 20.906], [9.833, 1.401, 17.065], [1.223, 3.545, 14.231], [1.307, 8.583, 22.918], [7.547, 1.922, 18.27], [2.456, 6.832, 22.496], [7.874, 10.414, 19.02], [6.242, 3.331, 21.098], [6.129, 10.316, 17.898], [9.933, 1.603, 19.052], [4.017, 3.369, 18.762], [0.992, 3.33, 21.098], [6.564, 5.079, 22.919], [2.67, 1.534, 16.15], [4.452, 7.128, 14.808], [2.505, 4.546, 18.116], [2.458, 3.33, 22.492], [4.736, 3.449, 12.7], [6.459, 7.593, 16.898], [0.985, 6.832, 21.105], [4.789, 8.483, 19.239], [0.983, 10.333, 21.105], [6.028, 6.82, 18.661], [2.454, 10.334, 22.495], [8.999, 8.582, 22.861], [9.084, 1.105, 12.932], [4.076, 10.495, 18.709], [3.749, 1.583, 22.867], [3.714, 3.329, 20.91], [6.246, 1.481, 16.666], [6.234, 6.833, 21.108], [1.312, 5.08, 22.918], [10.37, 8.583, 21.391], [5.125, 5.08, 21.394], [10.227, 4.85, 19.175], [9.07, 9.938, 17.575], [1.889, 1.596, 14.081], [8.955, 10.333, 20.904], [7.563, 8.374, 19.158], [2.372, 9.342, 18.866], [6.559, 8.582, 22.921], [5.182, 3.12, 17.158], [8.945, 6.73, 15.953], [1.306, 1.586, 22.92], [0.927, 2.67, 16.323], [4.923, 8.534, 16.111], [3.306, 3.312, 15.304], [3.753, 5.081, 22.863], [8.999, 1.577, 22.864], [0.249, 8.338, 15.54], [2.473, 7.403, 18.638], [5.026, 1.626, 19.391], [0.803, 6.621, 17.556], [9.351, 3.527, 17.124], [9.833, 3.488, 13.783], [3.952, 5.294, 15.451], [3.685, 5.904, 12.495], [7.451, 0.083, 13.809], [4.201, 6.61, 17.449], [8.24, 7.304, 11.515], [10.464, 8.339, 19.294], [9.201, 7.51, 17.952], [5.829, 4.573, 14.73]]}, "structure_after_r2SCAN": {"cell_angstrom": [10.5, 10.5, 28.0], "elements": "Si O O Si Si Si Si O O Si Si O Si O O O O O O Si O O Si O O O O Si O Si O Si O O O O O O Si O O O Si O Si O Si Si O Si O Si Si O O Si O O O O O O O Si O Si O O O O O O O O O Hf Hf Hf O O O Hf O Hf O Hf O Hf Hf Hf O O O Hf O O Hf Hf O O Hf Hf O O O Hf O O Hf O O Hf O O O O O Hf Hf O O Hf O O Hf O O Hf Hf O O O O O O O O O O O Hf O O O O Pa O O O O Pa O Pa O O O Pa O", "tags": "00011000001101010111011001100101111101110100111110001101111001001010101012121222221222212211211211212121112211121121212211221222211121121121112211111111111111", "positions_angstrom": [[0.76, 0.581, 5.772], [4.452, 4.374, 7.938], [8.65, 3.185, 6.661], [3.549, 4.362, 11.936], [9.291, 4.488, 10.402], [4.683, 7.5, 6.472], [5.706, 1.906, 5.864], [0.191, 9.733, 6.479], [2.17, 0.05, 5.12], [8.631, 1.666, 6.072], [7.244, 6.468, 10.626], [5.822, 6.56, 11.338], [9.533, 9.768, 7.621], [2.095, 4.014, 12.506], [4.379, 6.017, 5.859], [6.132, 9.954, 15.206], [1.183, 1.844, 6.697], [2.189, 9.025, 9.492], [9.422, 3.07, 11.173], [1.655, 9.272, 15.575], [5.341, 3.475, 5.6], [5.282, 10.198, 9.604], [8.934, 2.731, 12.66], [3.704, 10.429, 7.375], [3.813, 7.754, 7.827], [4.348, 8.653, 11.729], [10.238, 5.587, 11.138], [9.352, 4.511, 7.265], [2.787, 3.875, 5.961], [5.93, 3.285, 13.703], [4.206, 8.718, 5.481], [9.592, 7.693, 14.693], [10.163, 9.89, 9.118], [8.584, 8.874, 14.237], [1.382, 5.266, 15.384], [4.092, 0.65, 11.891], [7.197, 1.58, 5.322], [6.509, 10.166, 11.986], [3.58, 3.43, 8.967], [7.746, 4.937, 10.668], [8.646, 0.603, 7.314], [3.71, 4.178, 10.39], [1.56, 3.396, 6.909], [2.054, 3.38, 8.454], [4.302, 7.07, 11.365], [5.761, 1.898, 14.55], [9.884, 7.04, 11.752], [0.787, 9.417, 10.171], [1.292, 6.752, 8.379], [7.62, 7.162, 7.62], [9.89, 1.242, 5.079], [4.726, 0.668, 8.405], [5.076, 10.05, 11.222], [1.096, 0.116, 11.25], [8.622, 8.436, 7.617], [2.551, 7.514, 8.841], [7.093, 6.944, 9.116], [3.985, 1.879, 9.246], [2.312, 9.478, 14.113], [9.582, 4.357, 8.861], [0.354, 4.46, 6.63], [10.091, 6.908, 13.378], [4.675, 0.869, 5.145], [4.265, 4.461, 6.314], [0.29, 8.214, 11.173], [3.661, 10.243, 5.749], [3.355, 6.825, 10.142], [8.454, 5.859, 7.036], [7.558, 5.494, 18.449], [5.608, 1.663, 7.482], [7.331, 2.974, 12.92], [6.298, 7.531, 6.733], [8.16, 1.215, 15.702], [6.38, 1.551, 22.826], [4.021, 0.185, 16.462], [4.942, 1.55, 21.301], [2.352, 0.335, 12.678], [10.197, 5.045, 21.296], [6.054, 10.298, 21.014], [8.824, 5.044, 22.765], [3.528, 6.805, 20.821], [10.192, 1.549, 21.298], [2.776, 8.414, 16.442], [4.939, 8.551, 21.306], [3.526, 10.303, 20.818], [7.527, 10.298, 22.398], [8.786, 3.289, 20.813], [0.597, 4.608, 17.198], [7.53, 6.797, 22.399], [7.53, 3.294, 22.396], [1.192, 0.209, 16.253], [4.923, 5.006, 19.221], [3.568, 8.555, 22.778], [8.405, 3.634, 18.744], [2.612, 1.66, 18.128], [8.78, 6.799, 20.814], [9.856, 1.339, 16.971], [1.175, 3.648, 14.176], [1.128, 8.55, 22.826], [7.33, 1.875, 18.186], [2.277, 6.799, 22.403], [7.691, 10.347, 18.93], [6.063, 3.298, 21.005], [5.898, 10.224, 17.879], [9.806, 1.656, 18.956], [3.841, 3.317, 18.687], [0.813, 3.297, 21.006], [6.385, 5.045, 22.826], [2.792, 1.771, 16.054], [4.66, 7.37, 14.65], [2.318, 4.553, 18.176], [2.279, 3.297, 22.4], [4.714, 3.499, 12.663], [6.488, 7.584, 16.858], [0.806, 6.799, 21.012], [4.598, 8.334, 19.068], [0.804, 10.3, 21.012], [5.943, 6.728, 18.545], [2.275, 10.3, 22.402], [8.82, 8.549, 22.769], [9.158, 1.134, 12.907], [3.787, 10.494, 18.605], [3.57, 1.55, 22.775], [3.535, 3.296, 20.817], [6.138, 1.31, 16.528], [6.055, 6.8, 21.015], [1.133, 5.047, 22.826], [10.191, 8.55, 21.298], [4.946, 5.047, 21.302], [10.05, 4.866, 19.074], [8.926, 9.93, 17.514], [1.98, 1.714, 14.05], [8.776, 10.3, 20.812], [7.393, 8.321, 19.118], [2.211, 9.172, 18.841], [6.38, 8.548, 22.829], [4.748, 2.766, 16.974], [9.009, 6.775, 15.924], [1.127, 1.553, 22.827], [0.961, 2.738, 16.241], [4.991, 8.64, 16.144], [3.264, 3.625, 15.123], [3.574, 5.048, 22.771], [8.82, 1.544, 22.771], [0.319, 8.401, 15.49], [2.544, 7.25, 18.521], [4.816, 1.572, 19.326], [0.743, 6.659, 17.619], [9.307, 3.446, 17.02], [9.778, 3.535, 13.764], [3.958, 5.547, 15.053], [3.734, 5.944, 12.514], [7.533, 0.145, 13.767], [4.2, 6.471, 17.185], [8.318, 7.372, 11.446], [10.193, 8.411, 19.242], [9.079, 7.418, 17.975], [5.842, 4.609, 14.657]]}, "run_times": ["melt and quench of 2 cells with the learned potential PET-MAD, 64 runs (158 atoms): 2,570 to 5,644 s each on 4 vCPUs (AMD EPYC, Intel Xeon).", "r²SCAN relaxation, 128 runs (158 atoms): 248 to 4,506 s each on 16 vCPUs (AMD EPYC, Intel Xeon).", "HSE06 single point, 4 runs (158 atoms): 393 to 903 s each on 16 vCPUs (AMD EPYC, Intel Xeon)."]}